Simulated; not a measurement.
{"conductor": "Pt (fcc)", "space_group": "Fm-3m (225)", "shape": "a free-standing (110) film", "atoms_in_the_bare_cut's_repeat": "Pt8", "nominal_thickness_nm_at_PBEsol's_lattice": 1.11, "series": ["The (110) films of Pt (fcc)", "Conductors' bare films of about 1.15 nm in thickness"], "about": "The ballistic conductance counts the channels that are open along the current, with the atoms at rest. It's the most that this perfect periodic structure could pass, with ideal contacts, and isn't a resistivity: a real line conducts far less once it's longer than a mean free path, and roughness can scatter its surface's states most.", "method": "Plane-wave PAW DFT in VASP, in PBEsol, r²SCAN, RPBE and PBEsol+SOC, at 450 eV, with the datasets Pt, about 15 Å of vacuum and no dipole correction. The structure is PBEsol's, and in r²SCAN and RPBE it's scaled evenly to that method's own bulk volume, without being relaxed again. PBEsol+SOC adds spin–orbit coupling to PBEsol's converged potential, without further self-consistency. The self-consistent run, which gives the work function, has a Gaussian smearing of 0.06 eV, and k-points that span 60 Å or more. In its fixed potential we took the bands and their slopes at 1828 k-points in PBEsol, on a mesh that is 3 times as fine near the Fermi level. Our own script then continued each level linearly across its cell of that mesh, found the chemical potential at 300 K, and averaged the number of open channels over the electrons' energies. The bulk's values are calculated likewise, along the same direction. The nominal thickness is that of a layer that holds the conductor's atoms at the bulk's mean volume for an atom. The excess energy is at 0 K, over as much of the bulk crystal as its atoms make. 1 fΩ m² is 10⁻¹⁵ Ω m², and one quantum is 77.5 µS.", "structure_found_by": "It's a flat cut through the crystal. It keeps PBEsol's bulk lattice along its plane, in the shortest repeat. PBEsol relaxed all its atoms, both as cut and from a shaken start with no symmetry. The shaken one ended no lower, to within 5 meV, so PBEsol then relaxed the other. Longer repeats and other packings weren't searched, so it needn't be the lowest form, and a real film might reconstruct or break up. PBEsol's relaxation has 0.1 eV of smearing, and k-points that span 40 Å or more. With those it also tried a start with parallel moments and one with mixed signs. No moment of 0.1 μB stayed that lowers the cell by 3 meV, so the final runs start with no spin.", "tests": "Our sums gave free electrons' exact conductance within 1% in one, two and three dimensions, but they can miscount at a node or a small gap, usually upwards, unless the mesh there is very fine. Several metals' bulk conductances are within about 1% of those that a second code, our DFT code, gave by another method, and CoSi's and CuAl2's within 3%. A finer mesh moved most tested bulks' by at most about 1%. In seven films, of Cu, Ru, Mo, NiAl, MoP, CoSi and NbAs, a cutoff of 600 eV, 5 Å more vacuum, denser k-points or a finer mesh for the bands moved r²SCAN's conductance by at most 1.1%, its excess energy by 0.4% and its work function by 0.03 eV (0.7%). ", "lab_check": "The conductance hasn't been checked against measurements. The work functions missed our check, on 24 clean faces of ten elements, in films of 1.5 nm or more, against Derry, Kern and Worth's recommended values (as arXiv:1902.07811 quotes them). On average r²SCAN's were 0.28 eV (5.9%) off, PBEsol's 0.20 eV (4.2%) and RPBE's 0.41 eV (8.7%), mostly too low, where our mark was 5%. Their changes between faces were 38 to 43% off, against a mark of 35%, though about 89% had the right sign.", "results": {"PBEsol": {"ballistic_conductance_along": {"[1-10]": {"in_quanta_of_2e2_over_h_per_nm_of_width": 25.8, "per_area_of_the_cross_section_per_fOhm_m2": 1.81, "the_bulk's_per_fOhm_m2": 2.14, "over_the_bulk's": 0.845, "quanta_with_the_chemical_potential_shifted_by_eV": {"-0.2": 25.1, "-0.1": 26.1, "+0.1": 24.2, "+0.2": 21.0}, "conductivity_over_the_bulk's_if_all_states_had_one_lifetime": 0.668}, "[001]": {"in_quanta_of_2e2_over_h_per_nm_of_width": 22.5, "per_area_of_the_cross_section_per_fOhm_m2": 1.57, "the_bulk's_per_fOhm_m2": 2.19, "over_the_bulk's": 0.72, "quanta_with_the_chemical_potential_shifted_by_eV": {"-0.2": 23.7, "-0.1": 25.4, "+0.1": 20.2, "+0.2": 16.5}, "conductivity_over_the_bulk's_if_all_states_had_one_lifetime": 0.51}}, "density_of_states_at_the_chemical_potential_per_eV_and_atom_of_the_conductor": 2.09, "the_bulk's_density_of_states": 2.0, "work_function_eV": 5.4, "excess_energy_eV_per_atom": 0.39, "excess_energy_per_nominal_surface_J_m2": 2.3}, "r²SCAN": {"lengths_scaled_by": 1.0068, "ballistic_conductance_along": {"[1-10]": {"in_quanta_of_2e2_over_h_per_nm_of_width": 25.3, "per_area_of_the_cross_section_per_fOhm_m2": 1.76, "the_bulk's_per_fOhm_m2": 2.03, "over_the_bulk's": 0.865, "quanta_with_the_chemical_potential_shifted_by_eV": {"-0.2": 25.4, "-0.1": 26.4, "+0.1": 23.2, "+0.2": 20.2}, "conductivity_over_the_bulk's_if_all_states_had_one_lifetime": 0.693}, "[001]": {"in_quanta_of_2e2_over_h_per_nm_of_width": 21.4, "per_area_of_the_cross_section_per_fOhm_m2": 1.48, "the_bulk's_per_fOhm_m2": 2.07, "over_the_bulk's": 0.718, "quanta_with_the_chemical_potential_shifted_by_eV": {"-0.2": 24.8, "-0.1": 24.6, "+0.1": 19.2, "+0.2": 15.6}, "conductivity_over_the_bulk's_if_all_states_had_one_lifetime": 0.509}}, "density_of_states_at_the_chemical_potential_per_eV_and_atom_of_the_conductor": 2.07, "the_bulk's_density_of_states": 1.97, "work_function_eV": 5.29, "excess_energy_eV_per_atom": 0.358, "excess_energy_per_nominal_surface_J_m2": 2.09}, "RPBE": {"lengths_scaled_by": 1.0189, "ballistic_conductance_along": {"[1-10]": {"in_quanta_of_2e2_over_h_per_nm_of_width": 25.4, "per_area_of_the_cross_section_per_fOhm_m2": 1.75, "the_bulk's_per_fOhm_m2": 2.01, "over_the_bulk's": 0.868, "quanta_with_the_chemical_potential_shifted_by_eV": {"-0.2": 24.9, "-0.1": 26.0, "+0.1": 22.6, "+0.2": 19.5}, "conductivity_over_the_bulk's_if_all_states_had_one_lifetime": 0.675}, "[001]": {"in_quanta_of_2e2_over_h_per_nm_of_width": 21.7, "per_area_of_the_cross_section_per_fOhm_m2": 1.49, "the_bulk's_per_fOhm_m2": 2.06, "over_the_bulk's": 0.725, "quanta_with_the_chemical_potential_shifted_by_eV": {"-0.2": 23.3, "-0.1": 25.0, "+0.1": 18.7, "+0.2": 15.1}, "conductivity_over_the_bulk's_if_all_states_had_one_lifetime": 0.508}}, "density_of_states_at_the_chemical_potential_per_eV_and_atom_of_the_conductor": 2.36, "the_bulk's_density_of_states": 2.21, "work_function_eV": 5.11, "excess_energy_eV_per_atom": 0.286, "excess_energy_per_nominal_surface_J_m2": 1.63}, "PBEsol+SOC": {"ballistic_conductance_along": {"[1-10]": {"in_quanta_of_2e2_over_h_per_nm_of_width": 19.7, "per_area_of_the_cross_section_per_fOhm_m2": 1.38, "the_bulk's_per_fOhm_m2": 1.76, "over_the_bulk's": 0.781, "quanta_with_the_chemical_potential_shifted_by_eV": {"-0.2": 18.5, "-0.1": 19.3, "+0.1": 18.3, "+0.2": 17.1}, "conductivity_over_the_bulk's_if_all_states_had_one_lifetime": 0.589}, "[001]": {"in_quanta_of_2e2_over_h_per_nm_of_width": 12.6, "per_area_of_the_cross_section_per_fOhm_m2": 0.88, "the_bulk's_per_fOhm_m2": 1.76, "over_the_bulk's": 0.5, "quanta_with_the_chemical_potential_shifted_by_eV": {"-0.2": 13.1, "-0.1": 12.7, "+0.1": 13.1, "+0.2": 12.6}, "conductivity_over_the_bulk's_if_all_states_had_one_lifetime": 0.245}}, "density_of_states_at_the_chemical_potential_per_eV_and_atom_of_the_conductor": 1.84, "the_bulk's_density_of_states": 1.74}}, "agreement_on_the_conductance_per_area": {"[1-10]": {"range_across_methods_as_percent_of_their_mean": 26, "it_is": "below the bulk's in every method"}, "[001]": {"range_across_methods_as_percent_of_their_mean": 51, "it_is": "below the bulk's in every method"}}, "inside_the_film": {"about": "In PBEsol. The shares of the conductance along [1-10] weigh each state by its projections on the atoms' spheres, which favour d orbitals.", "layers": 8, "spacings_of_the_top_layers_in_the_bulk_and_here_A": [[1.385, 1.171], [1.385, 1.492], [1.385, 1.356]], "percent_of_the_conductance_by_layer_from_the_top": [["Pt", 14.6], ["Pt", 12.3], ["Pt", 11.9], ["Pt", 11.2], ["Pt", 11.2], ["Pt", 11.9], ["Pt", 12.3], ["Pt", 14.6]]}, "structure_in_PBEsol": {"repeat_A": [[2.7698, 0.0, 0.0], [0.0, 3.9171, 0.0]], "currents'_directions": {"[1-10]": [1.0, 0.0, 0.0], "[001]": [0.0, 1.0, 0.0]}, "atoms_A": [["Pt", 1.385, 1.959, 7.638], ["Pt", 0.0, 0.0, 8.809], ["Pt", 1.385, 1.959, 10.301], ["Pt", 0.0, 0.0, 11.658], ["Pt", 1.385, 1.959, 13.042], ["Pt", 0.0, 0.0, 14.399], ["Pt", 1.385, 1.959, 15.891], ["Pt", 0.0, 0.0, 17.062]]}, "run_times": ["PBEsol relaxation of a bulk crystal, in VASP, 2 runs (1 atoms): 8 to 11 s each on 16 vCPUs (AMD EPYC).", "PBEsol bands of a bulk crystal, in VASP (1 atoms): 111 s on 16 vCPUs (AMD EPYC).", "r²SCAN relaxation of a bulk crystal, in VASP, 2 runs (1 atoms): 14 to 28 s each on 16 vCPUs (AMD EPYC).", "r²SCAN bands of a bulk crystal, in VASP (1 atoms): 319 s on 16 vCPUs (AMD EPYC).", "RPBE relaxation of a bulk crystal, in VASP, 2 runs (1 atoms): 6 to 22 s each on 16 vCPUs (AMD EPYC).", "RPBE bands of a bulk crystal, in VASP (1 atoms): 39 s on 16 vCPUs (AMD EPYC).", "PBEsol bands with spin–orbit coupling of a bulk crystal, in VASP (1 atoms): 564 s on 16 vCPUs (AMD EPYC).", "PBEsol relaxation of a film, in VASP, 3 runs (8 atoms): 138 to 277 s each on 16 vCPUs (AMD EPYC, Intel Xeon).", "PBEsol single point of a film, in VASP, 2 runs (8 atoms): 194 to 254 s each on 16 vCPUs (AMD EPYC).", "PBEsol bands of a film, in VASP (8 atoms): 2,715 s on 16 vCPUs (AMD EPYC).", "PBEsol single point of a bulk crystal, in VASP (1 atoms): 55 s on 16 vCPUs (AMD EPYC).", "r²SCAN bands of a film, in VASP (8 atoms): 4,195 s on 16 vCPUs (AMD EPYC).", "r²SCAN single point of a bulk crystal, in VASP (1 atoms): 62 s on 16 vCPUs (AMD EPYC).", "RPBE bands of a film, in VASP (8 atoms): 1,234 s on 16 vCPUs (AMD EPYC).", "RPBE single point of a bulk crystal, in VASP (1 atoms): 46 s on 16 vCPUs (AMD EPYC).", "PBEsol bands with spin–orbit coupling of a film, in VASP (8 atoms): 10,257 s on 16 vCPUs (AMD EPYC)."]}